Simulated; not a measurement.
{"formula": "CsPb2Br5", "space_group": "I4/mcm", "property": "the elastic constants, and the bulk, shear and Young's moduli", "method": {"name": "small strains, starting from the crystal as relaxed in PBE", "program": "our DFT code", "run_in": "PBE", "as_run": ["Our DFT code strained the relaxed crystal, in PBE."], "by_quantity": ["bulk modulus: PBE, Hill's mean"], "in_general": "The cell is strained slightly along each independent direction, its atoms are relaxed, and the elastic constants are read from the stresses, in the ground state's own method and magnetic order. The moduli are Hill's means for a dense polycrystal at 0 K. They say how a perfect crystal gives at first, and nothing of when it yields or breaks. Our DFT code, VASP or ABINIT gives the forces and stresses, and our own scripts fit the constants to them. Outside our DFT code they also relax the atoms, and they correct VASP's stress for its cutoff."}, "notes": ["Our DFT code strained the relaxed crystal, in PBE."], "structure": {"cell": {"a": 8.607, "c": 16.068}, "sites": [["Cs", "4a", 0, 0, 0.25], ["Pb", "8h", 0.1693, 0.6693, 0], ["Br", "4c", 0, 0, 0], ["Br", "16l", 0.1535, 0.6535, 0.3765]], "relaxed_in": "PBE", "starting_structure": "a calculated one from the Materials Project"}, "values": {"bulk_modulus_in_GPa": 11, "shear_modulus_in_GPa": 7, "Young's_modulus_in_GPa": 16}, "notes_on_the_results": {"notes": ["Elastic constants in GPa (atoms relaxed under strains of about 1%, x along a and y in the plane of a and b): C₁₁ = 24.7, C₁₂ = 16.0, C₁₃ = 5.5, C₃₃ = 12.1, C₄₄ = 5.6, C₆₆ = 12.9.", "A polycrystal, by Hill's mean: bulk modulus 11.5 GPa, shear modulus 6.5 GPa, Young's modulus 16.5 GPa, Poisson's ratio 0.26."]}, "run_times": {"this_calculation": ["Our DFT code, PBE relaxation in a fixed cell for the elastic constants, 2 runs (16 atoms, 32 k-points, 4 steps): 12 to 21 s each on 16 vCPUs (AMD EPYC).", "Our DFT code, PBE relaxation in a fixed cell for the elastic constants, 3 runs (16 atoms, 32 k-points): from 7 s (1 step) to 19 s (3 steps) on 4 vCPUs (AMD EPYC), summing to 45 s.", "Together these used 12 vCPU-minutes."]}}